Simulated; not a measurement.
{"material": "amorphous SiO₂/largely crystalline HfO₂ with an oxide layer of 75% Ag and 25% Ti", "family": "dipole layers between amorphous silica and largely crystalline hafnia", "design": {"dopant": "Ag", "codopant": "Ti", "share": 25}, "added_cations_1e14_per_cm2": {"Ag": 5.44, "Ti": 1.81}, "method": "Learned potentials made this structure. NEP89 quenched the two films, and PET-MAD relaxed them, and then, with every mass set to 25 u, melted the middle of the stack at 5000 K, held it at 3200 K for 4.5 ps, cooled it to 1400 K in 9 ps and then to 100 K, and relaxed it. r²SCAN at 500 eV (PAW, Γ point, dipole correction) then relaxed it for up to 12 steps, towards 0.12 eV/Å. Atoms tagged 0 stayed where the potentials put them, and those tagged 2 moved as one body. The undoped stacks' and crystalline oxides' values were calculated beforehand in the DFT code, with the same PAW files. A threshold shift is the vacuum step of a blank, which is the same stack with a layer of HfO₂, less this stack's.", "check_against_measurements": "This method missed its check: for six elements, differences between mean shifts were 0.32 V off, where 0.25 was allowed and predicting no change gives 0.44. That supports a large change's direction, and not its size. The other quantities are unchecked. No measured shift was compared for Ag. Measured with Ti alone, in other stacks: about +0.25 V for 1 nm of its oxide (Maeng et al., Applied Physics Letters 96, 082905, 2010).", "limits": "There is no silicon channel, gate metal or fixed charge, and the layer was put at the interface by hand. The potentials have no explicit long-range electrostatics. PET-MAD's energies favour large dipoles more than r²SCAN's do, so it probably exaggerates differences between layers. The slab's free faces can set its gap. The melt's height is fixed by an assumed volume for each oxide, which the added thickness mostly repeats.", "note": "This is one small glass. Its step scatters from glass to glass by 0.6 to 1.2 V, depending on the layer, so only the mean of many is a prediction. A state's shares are as the DFT code divides it among the atoms, and another division would give other shares.", "zero_of_the_shifts": "The blank only adds HfO₂ to HfO₂, which should shift nothing, yet its vacuum step lies 0.26 ± 0.05 V from that of the stack with no layer, for an unknown cause. So the zero of these shifts is unsure by about that much, and those from the blank were mostly more negative than the measured ones.", "threshold_shift_of_all_cells_V": {"mean": -0.882, "standard_error": 0.079, "cells": 122, "mean_from_the_stack_with_no_layer": -0.603}, "r2SCAN": {"vacuum_step_hafnia_less_silica_eV": -0.932, "slab_gap_eV": 2.685, "highest_filled_state_shares": {"Si": 0.01, "O": 0.33, "Hf": 0.02, "Ag": 0.63, "Ti": 0.01}, "lowest_empty_state_shares": {"Si": 0.01, "O": 0.23, "Hf": 0.05, "Ag": 0.02, "Ti": 0.69}, "threshold_shift_V": -0.548, "largest_force_left_eV_per_angstrom": 0.12, "dopants": {"Ag": {"effective_coordination_number": 3.75, "oxygen_bond_angstrom": 2.345, "share_of_its_oxygens_on_Si": 0.57, "share_of_its_oxygens_on_Hf": 0.57}, "Ti": {"effective_coordination_number": 4.02, "oxygen_bond_angstrom": 1.847, "share_of_its_oxygens_on_Si": 0.25, "share_of_its_oxygens_on_Hf": 0.75}}, "Si_O_Si_bridges": 42, "oxygens_on_one_Si": 12, "O_O_bonds": 0}, "structure_from_the_learned_potentials": {"cell_angstrom": [10.5, 10.5, 29.0], "elements": "Si O Si O O O O O O Si O O Si O O O Si O O O Si O O O Si O O O O O Si O Si Si Si Si Si Si O O O O O Si Si O O O Si O O Si O Si Si O O Si O Si O O O O Si O O O O O Si O O Hf O O O O O O O O Hf Hf O Hf O O Hf O O O O O O O O O Hf Hf Hf Hf Hf Hf Hf O Hf O O O O O Hf Hf Hf Hf O O O Hf O O O Hf O O O Hf O O O O O Hf Hf O O O O Hf O Hf O O O O Ag O Ti O Ag Ti Ag Ag Ag O O Ag O", "tags": "001010011000010001111111000001010000111000110110110101100110010001101110211221221112112121212112221212111221111211212211222211222212122112121221111111111111111", "positions_angstrom": [[4.132, 8.754, 6.103], [2.688, 8.373, 5.401], [9.368, 9.862, 12.889], [7.721, 10.191, 6.464], [8.567, 8.759, 11.985], [3.812, 10.216, 6.711], [1.936, 1.716, 6.221], [3.916, 3.121, 10.27], [4.985, 9.081, 11.994], [5.612, 3.394, 6.815], [0.353, 2.418, 8.311], [10.269, 0.332, 6.817], [8.254, 7.881, 8.638], [9.315, 2.876, 10.5], [8.756, 3.938, 8.073], [3.432, 5.638, 8.521], [9.342, 2.672, 8.904], [1.676, 2.058, 10.878], [2.536, 8.349, 12.419], [6.458, 2.665, 10.707], [3.873, 7.921, 11.636], [5.667, 5.144, 10.426], [7.971, 2.552, 12.808], [1.463, 6.288, 10.162], [0.407, 1.832, 6.773], [3.043, 1.366, 8.49], [9.001, 9.326, 8.621], [4.945, 4.82, 6.391], [0.233, 7.231, 5.722], [0.241, 9.114, 13.315], [9.237, 6.753, 6.161], [3.571, 7.808, 10.044], [8.638, 3.799, 6.446], [2.546, 6.866, 9.146], [3.883, 5.871, 6.966], [1.753, 7.31, 6.248], [1.498, 8.143, 13.633], [6.445, 2.63, 12.323], [3.812, 0.588, 11.007], [9.83, 2.774, 5.945], [2.514, 5.866, 6.071], [5.71, 3.415, 8.419], [10.386, 3.458, 12.892], [4.562, 0.13, 12.381], [7.04, 8.724, 6.245], [5.788, 4.099, 12.793], [8.398, 10.238, 14.096], [8.46, 1.379, 8.426], [5.404, 3.618, 9.941], [9.772, 0.79, 12.149], [4.424, 7.41, 6.991], [8.273, 7.197, 11.704], [5.634, 8.903, 5.441], [5.685, 5.552, 11.999], [9.437, 2.408, 12.093], [9.16, 6.843, 7.784], [8.917, 5.226, 5.733], [3.04, 1.725, 10.12], [8.053, 7.188, 10.067], [3.354, 1.25, 6.922], [6.888, 8.104, 7.766], [9.391, 6.124, 12.147], [7.098, 3.296, 6.149], [4.581, 2.198, 6.41], [8.854, 0.055, 7.576], [3.749, 0.058, 13.786], [5.691, 1.264, 12.744], [1.863, 7.658, 7.868], [6.891, 6.586, 12.34], [4.35, 6.455, 12.271], [4.797, 5.402, 17.364], [8.114, 7.74, 5.498], [9.058, 1.525, 23.545], [0.949, 1.603, 17.321], [3.274, 6.139, 17.672], [6.249, 1.523, 23.595], [9.059, 5.027, 23.542], [2.578, 8.489, 19.889], [1.319, 3.274, 21.783], [3.814, 8.524, 23.546], [0.475, 5.521, 16.191], [7.963, 8.237, 19.86], [6.732, 8.31, 18.236], [10.353, 10.272, 23.172], [1.255, 6.532, 13.768], [1.364, 5.293, 17.943], [3.809, 1.53, 23.541], [2.794, 5.087, 19.898], [7.686, 1.525, 22.072], [4.755, 1.476, 18.959], [3.85, 6.773, 21.586], [0.406, 7.109, 18.368], [9.065, 8.526, 23.545], [2.062, 3.288, 17.876], [6.836, 8.58, 16.219], [3.806, 5.028, 23.546], [6.248, 5.023, 23.596], [3.844, 3.281, 21.586], [3.509, 3.141, 19.41], [5.103, 6.774, 23.172], [7.949, 10.173, 15.997], [2.438, 5.025, 22.07], [9.209, 6.569, 19.518], [9.882, 7.424, 16.536], [3.873, 7.045, 19.527], [6.569, 3.274, 21.782], [10.356, 6.774, 23.167], [9.624, 9.378, 16.673], [7.592, 1.838, 19.916], [7.01, 1.594, 16.086], [8.348, 6.888, 17.689], [9.095, 3.273, 21.588], [10.039, 5.361, 13.926], [9.033, 3.28, 19.511], [7.686, 5.025, 22.071], [3.412, 10.284, 19.033], [9.098, 10.273, 21.588], [1.0, 5.025, 23.593], [3.97, 10.161, 16.996], [6.573, 1.701, 18.22], [0.999, 1.523, 23.599], [6.255, 8.526, 23.597], [6.572, 10.273, 21.78], [5.099, 3.275, 23.17], [4.893, 3.95, 18.105], [5.607, 6.463, 18.346], [6.574, 6.776, 21.785], [5.106, 10.273, 23.17], [1.322, 10.275, 21.783], [3.849, 10.271, 21.589], [4.973, 8.763, 19.185], [9.099, 6.776, 21.585], [1.942, 1.173, 15.523], [2.442, 8.526, 22.072], [2.435, 1.525, 22.072], [2.52, 1.487, 19.976], [10.415, 4.785, 19.245], [1.325, 6.776, 21.778], [7.188, 10.343, 18.049], [10.349, 3.273, 23.172], [1.636, 10.42, 18.061], [7.691, 8.525, 22.073], [1.006, 8.523, 23.595], [5.034, 5.428, 15.8], [9.134, 6.955, 14.767], [7.951, 5.065, 19.986], [9.973, 5.453, 9.693], [9.797, 1.869, 16.111], [3.014, 10.235, 15.478], [7.933, 3.323, 17.748], [1.683, 1.63, 13.18], [8.364, 2.909, 15.988], [3.199, 5.938, 14.737], [6.905, 6.414, 15.086], [1.643, 4.248, 10.806], [8.581, 4.321, 14.929], [10.248, 1.893, 18.877], [10.205, 10.055, 19.541], [2.074, 8.64, 15.087]]}, "structure_after_r2SCAN": {"cell_angstrom": [10.5, 10.5, 29.0], "elements": "Si O Si O O O O O O Si O O Si O O O Si O O O Si O O O Si O O O O O Si O Si Si Si Si Si Si O O O O O Si Si O O O Si O O Si O Si Si O O Si O Si O O O O Si O O O O O Si O O Hf O O O O O O O O Hf Hf O Hf O O Hf O O O O O O O O O Hf Hf Hf Hf Hf Hf Hf O Hf O O O O O Hf Hf Hf Hf O O O Hf O O O Hf O O O Hf O O O O O Hf Hf O O O O Hf O Hf O O O O Ag O Ti O Ag Ti Ag Ag Ag O O Ag O", "tags": "001010011000010001111111000001010000111000110110110101100110010001101110211221221112112121212112221212111221111211212211222211222212122112121221111111111111111", "positions_angstrom": [[4.132, 8.754, 6.103], [2.688, 8.373, 5.401], [9.287, 9.911, 12.622], [7.721, 10.191, 6.464], [8.448, 8.807, 11.767], [3.812, 10.216, 6.711], [1.936, 1.716, 6.221], [3.873, 3.146, 10.252], [4.954, 9.128, 11.976], [5.612, 3.394, 6.815], [0.353, 2.418, 8.311], [10.269, 0.332, 6.817], [8.254, 7.881, 8.638], [9.214, 2.98, 10.477], [8.756, 3.938, 8.073], [3.432, 5.638, 8.521], [9.342, 2.672, 8.904], [1.606, 2.113, 10.807], [2.538, 8.4, 12.369], [6.383, 2.627, 10.725], [3.863, 7.961, 11.59], [5.664, 5.134, 10.397], [7.851, 2.552, 12.852], [1.468, 6.321, 10.177], [0.407, 1.832, 6.773], [3.043, 1.366, 8.49], [9.001, 9.326, 8.621], [4.945, 4.82, 6.391], [0.233, 7.231, 5.722], [0.191, 9.194, 12.94], [9.237, 6.753, 6.161], [3.581, 7.839, 9.996], [8.638, 3.799, 6.446], [2.546, 6.866, 9.146], [3.883, 5.871, 6.966], [1.753, 7.31, 6.248], [1.356, 8.187, 13.44], [6.317, 2.626, 12.336], [3.717, 0.614, 11.015], [9.83, 2.774, 5.945], [2.514, 5.866, 6.071], [5.71, 3.415, 8.419], [10.225, 3.522, 12.862], [4.428, 0.135, 12.404], [7.04, 8.724, 6.245], [5.691, 4.115, 12.762], [8.34, 10.279, 13.841], [8.46, 1.379, 8.426], [5.374, 3.611, 9.932], [9.638, 0.865, 11.929], [4.424, 7.41, 6.991], [8.188, 7.222, 11.607], [5.634, 8.903, 5.441], [5.64, 5.565, 11.957], [9.306, 2.466, 12.049], [9.16, 6.843, 7.784], [8.917, 5.226, 5.733], [2.995, 1.756, 10.101], [7.928, 7.135, 9.996], [3.354, 1.25, 6.922], [6.888, 8.104, 7.766], [9.332, 6.165, 11.969], [7.098, 3.296, 6.149], [4.581, 2.198, 6.41], [8.854, 0.055, 7.576], [3.572, -0.002, 13.772], [5.537, 1.29, 12.788], [1.863, 7.658, 7.868], [6.835, 6.607, 12.3], [4.313, 6.48, 12.197], [4.496, 5.414, 16.956], [8.114, 7.74, 5.498], [8.587, 1.569, 23.056], [0.579, 1.658, 16.885], [2.971, 6.136, 17.234], [5.778, 1.566, 23.106], [8.588, 5.071, 23.054], [2.202, 8.532, 19.394], [0.848, 3.318, 21.294], [3.343, 8.567, 23.057], [0.217, 5.597, 15.816], [7.53, 8.288, 19.406], [6.349, 8.415, 17.765], [9.882, 10.316, 22.683], [1.135, 6.573, 13.476], [1.026, 5.342, 17.583], [3.338, 1.574, 23.052], [2.353, 5.129, 19.432], [7.215, 1.568, 21.583], [4.373, 1.546, 18.641], [3.379, 6.817, 21.097], [0.109, 7.158, 18.034], [8.594, 8.57, 23.056], [1.66, 3.338, 17.441], [6.505, 8.72, 15.756], [3.335, 5.071, 23.058], [5.777, 5.067, 23.107], [3.373, 3.325, 21.097], [3.094, 3.166, 18.962], [4.632, 6.818, 22.683], [7.597, 10.329, 15.621], [1.967, 5.069, 21.581], [8.797, 6.596, 19.04], [9.756, 7.725, 16.215], [3.522, 7.106, 19.067], [6.098, 3.318, 21.293], [9.885, 6.818, 22.678], [9.283, 9.633, 16.481], [7.148, 1.914, 19.431], [6.617, 1.688, 15.622], [8.101, 7.105, 17.21], [8.624, 3.317, 21.099], [9.899, 5.459, 13.809], [8.619, 3.317, 19.024], [7.215, 5.068, 21.582], [3.096, 10.33, 18.65], [8.627, 10.316, 21.099], [0.528, 5.069, 23.104], [3.889, 10.22, 16.705], [6.118, 1.823, 17.74], [0.528, 1.567, 23.11], [5.784, 8.57, 23.108], [6.101, 10.317, 21.291], [4.628, 3.318, 22.681], [4.56, 3.958, 17.715], [5.284, 6.526, 17.897], [6.103, 6.819, 21.296], [4.635, 10.316, 22.681], [0.851, 10.318, 21.294], [3.378, 10.315, 21.1], [4.635, 8.798, 18.83], [8.628, 6.82, 21.096], [1.715, 1.367, 15.17], [1.97, 8.569, 21.583], [1.964, 1.569, 21.584], [2.062, 1.516, 19.473], [9.983, 4.816, 18.767], [0.854, 6.82, 21.289], [6.773, 10.457, 17.63], [9.878, 3.317, 22.683], [1.503, 10.47, 17.342], [7.22, 8.568, 21.584], [0.535, 8.567, 23.106], [4.809, 5.365, 15.408], [9.086, 7.216, 14.46], [7.521, 5.111, 19.49], [9.992, 5.47, 9.693], [9.431, 2.004, 15.677], [2.651, 10.298, 15.408], [7.54, 3.377, 17.272], [1.67, 1.85, 13.018], [7.986, 3.021, 15.496], [2.986, 5.739, 14.306], [6.702, 6.552, 14.868], [1.633, 4.313, 10.938], [8.254, 4.586, 14.687], [9.853, 1.898, 18.442], [9.335, 10.139, 18.901], [1.656, 8.681, 14.986]]}, "run_times": ["melt and quench of 2 cells with the learned potential PET-MAD, 64 runs (159 atoms): 2,038 to 5,096 s each on 4 vCPUs (AMD EPYC, Intel Xeon).", "r²SCAN relaxation, 122 runs (159 atoms): 91 to 1,051 s each on 16 vCPUs (AMD EPYC, Intel Xeon).", "HSE06 single point, 4 runs (159 atoms): 439 to 852 s each on 16 vCPUs (AMD EPYC, Intel Xeon)."]}